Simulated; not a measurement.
{"formula": "Ni2CoFe3(PO4)6", "space_group": "R3", "property": "plasma frequency and Fermi velocity", "method": {"name": "r²SCAN+U (U = 2.4 eV on Ni, 2.3 eV on Co and 2.5 eV on Fe)", "program": "The DFT code and BoltzTraP2 26.3.1", "known_error": "In our tests on 28 metals, its plasma frequencies missed the measured ones by 13% in the median and were mostly too high, most of all in the magnets Fe and FeSn, at 1.7 and 2.6 times the measured."}, "notes": ["BoltzTraP2 interpolated the bands from 226 irreducible k-points. The sums over the Fermi surface are at 300 K, without spin–orbit coupling. The plasma frequency is Drude's, unscreened. All electrons are taken to have one mean free path λ, which isn't calculated. Correlations that make electrons heavier are left out.", "These figures depend on the U, and this method can leave a real Mott insulator metallic.", "These are the figures of the magnetic order that is given, and can change much with that order.", "The remaining notes are on the crystal's structure and ground state.", "r²SCAN+U can choose the wrong magnetic order, or give one to a crystal that really has none."], "caution": "The crystal's structure or ground state is in some doubt; see the notes after the results.", "structure": {"cell": {"a": 8.534, "c": 20.332}, "sites": [["Ni", "3a", 0, 0, -0.0001], ["Ni", "3a", 0, 0, 0.4987], ["Co", "3a", 0, 0, 0.1426], ["Fe", "3a", 0, 0, 0.3543], ["Fe", "3a", 0, 0, 0.6428], ["Fe", "3a", 0, 0, 0.8553], ["P", "9b", 0.0001, 0.2958, 0.2481], ["P", "9b", 0, 0.7032, 0.7492], ["O", "9b", 0.0107, 0.2015, 0.3099], ["O", "9b", 0.0135, 0.8343, 0.4245], ["O", "9b", 0.0054, 0.8053, 0.8111], ["O", "9b", 0.0162, 0.1813, 0.9249], ["O", "9b", 0.1405, 0.675, 0.3542], ["O", "9b", 0.1408, 0.4648, 0.8527], ["O", "9b", 0.1678, 0.4861, 0.239], ["O", "9b", 0.1682, 0.6816, 0.7405]], "relaxed_in": "r²SCAN+U (U = 2.4 eV on Ni, 2.3 eV on Co and 2.5 eV on Fe)", "starting_structure": "a calculated one from the Alexandria database"}, "values": {"plasma_frequency_eV": 1.08, "rms_fermi_velocity_1e5_m_per_s": 1.1, "resistivity_times_mean_free_path_1e-16_ohm_m2": 50.7, "lowest_plasma_frequency_eV": 0.85, "highest_plasma_frequency_eV": 1.17, "resistivity_times_mean_free_path_along_best_axis_1e-16_ohm_m2": 44.5, "resistivity_times_mean_free_path_along_worst_axis_1e-16_ohm_m2": 70.5, "spin_polarisation_of_current_percent": -4}, "ground_state": {"method": "r²SCAN+U", "program": "dft", "energy_above_hull_meV_per_atom": 79, "magnetic_order": "ferromagnetic", "kind_of_order_is_decided_in_this_method": false}, "notes_on_the_results": {"notes": ["The plasma frequency is 1.17 eV in the ab plane and 0.85 along c, with a root mean square of 1.08.", "The resistivity times λ is 44.5 × 10⁻¹⁶ Ω m² in the ab plane and 70.5 along c, with a harmonic mean of 50.7.", "The mean plasma frequency is 0.74 eV for the majority spin and 0.78 eV for the minority spin, which add in squares. In these sums the two spins have 0.30 and 0.13 states per eV and atom, with root-mean-square velocities of 0.91 and 1.47 × 10⁵ m/s. With one relaxation time, the current's spin polarisation is 4%, in favour of the minority spin.", "The remaining notes are on the crystal's structure and ground state.", "The ground state's Fermi level lies about 0.2 eV below a gap of about 1.3 eV, with 2 holes between them for every 36 atoms.", "The crystal comes out as a metal with its U, which suits insulators: a U favours moments, and an order of charges or orbitals that would open a gap can be missed."]}, "run_times": {"this_property": ["r²SCAN+U single point with band energies, 7 runs (36 atoms, 6×6×6 k-mesh, spin-polarised): from 1.7 min (bands at 40 k-points) to 4.0 min (bands at 160 k-points) on 16 vCPUs (AMD EPYC), summing to 22 min.", "BoltzTraP2, band interpolation and Boltzmann transport, 3 runs (36 atoms, 17 bands): from 4 s (40 irreducible k-points) to 4 s (226 irreducible k-points) on 4 vCPUs (Intel Xeon), summing to 12 s.", "Together these used 6.0 vCPU-hours."]}}